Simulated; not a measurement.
{"formula": "K3BiPu2O9", "space_group": "C2", "property": "relaxed structure and formation energy", "method": {"name": "r²SCAN+U (U = 1 eV on Pu)", "program": "dft", "known_error": "On 18 oxides and halides of Np and Pu in our tests, each left out of the fit of its elements' energies, it missed measured formation enthalpies by 0.04 eV per atom on average, but, partly against estimated enthalpies, it put some halides 0.05 to 0.27 too low."}, "notes": ["A learned potential took the relaxation's first steps, and DFT finished it. No distortion of lower symmetry was looked for, except any that an order of spins or orbitals brings, so the crystal may be unstable against one.", "The values with spin–orbit coupling rest on a further run, with no atom moved and the spins started along c. All the others leave it out. Without spin–orbit coupling, the formation energy of a compound of Pb or Bi is probably too low.", "The hull is built from a list of measured and predicted phases of these elements, in the same method. Most of those were relaxed by a learned potential and then loosely by DFT, which in a few left the potential's cell as it was.", "The energies of the metals with a U, and of O₂, F₂ and Cl₂, each have a shift that is fitted to measured formation enthalpies.", "The density takes Pu's mass number as 244.", "A label such as K1 counts that element's sites, in the structure's order.", "The formation energy is relative to bcc K, rhombohedral Bi, Pu's fitted energy and O₂'s fitted energy.", "Our list of phases has no other structure of this formula, so none was compared.", "The moments on plutonium are the spins alone, without the orbital moment, which opposes the spin and is usually as large or larger. The real moments on plutonium, and their order, may be quite different, or they may vanish.", "Plutonium has no stable isotope, so this crystal is radioactive.", "Its two gaps alone don't show whether spin–orbit coupling has inverted the bands.", "The formation energy isn't corrected for spin–orbit coupling.", "In our tests on NpO₂ and PuO₂, the gap in r²SCAN+U was 0.9 to 1.4 eV too narrow (against the measured gaps in McCleskey et al., J. Appl. Phys. 113, 013515, 2013).", "With spin–orbit coupling a gap in r²SCAN+U is usually too narrow, unless the bands are inverted, so it needn't be nearer the real one than the gap without.", "r²SCAN+U can choose the wrong magnetic order, or give one to a crystal that really has none."], "caution": "Some of these results are doubtful; see the notes after them.", "values": {"formation_energy_eV_per_atom": -2.291, "energy_above_hull_meV_per_atom": 38, "band_gap_eV": 1.31, "gap_is_direct": false, "least_direct_gap_eV": 1.36, "density_g_per_cm3": 6.49, "volume_Å3_per_atom": 16.34, "magnetic_order": "antiferromagnetic", "kind_of_order_is_decided_in_this_method": true, "net_moment_μB_per_formula_unit": 0.0, "band_gap_with_spin_orbit_eV": 1.04, "dimensions_of_bonding": 3, "is_polar": true, "nearest_neighbours_Å": {"Pu–O": 1.87, "Bi–O": 2.09, "K–O": 2.85}, "neighbours": {"K1": "12 O at 2.85 to 3.27 Å [KO₁₂ cuboctahedron]", "K2": "12 O at 2.88 to 3.36 Å [KO₁₂ cuboctahedron]", "Bi": "6 O (2 at 2.09, 2 at 2.30 and 2 at 2.71 Å)", "Pu": "6 O at 1.87 to 2.37 Å [PuO₆ octahedron, uneven bonds]", "O1": "2 Pu at 2.13 Å (171° apart) and 4 K (1 at 2.85, 2 at 3.17 and 1 at 3.27 Å)", "O2 and O4": "1 Bi at 2.09 to 2.30 Å, 1 Pu at 2.02 to 2.16 Å and 4 K at 2.88 to 3.24 Å", "O3": "1 Pu at 1.87 Å, 1 Bi at 2.71 Å and 4 K at 2.87 to 3.27 Å", "O5": "2 Pu at 1.94 and 2.37 Å (171° apart) and 4 K at 2.93 to 3.36 Å"}, "shortest_distances_of_other_pairs_Å": {"K–Bi": 3.59, "K–Pu": 3.69}, "lowest_mixture_of_other_formulas": [{"formula": "K2Pu2O7", "space_group": "P-1", "share_of_atoms": 0.489, "formation_energy_eV_per_atom": -2.598, "structure_is_by_analogy": true}, {"formula": "K2PuO4", "space_group": "I4/mmm", "share_of_atoms": 0.311, "formation_energy_eV_per_atom": -2.456, "structure_is_from": "the Materials Project"}, {"formula": "KBi3O5", "space_group": "P2_1/c", "share_of_atoms": 0.2, "formation_energy_eV_per_atom": -1.469, "structure_is_by_analogy": true}], "energy_above_that_mixture_meV_per_atom": 38}, "structure": {"cell": {"a": 10.51, "b": 6.119, "c": 7.626, "beta": 90.99}, "sites": [["K", "2a", 0, 0, 0], ["K", "4c", 0.1649, 0.505, 0.6577], ["Bi", "2b", 0, 0.0289, 0.5], ["Pu", "4c", 0.1679, 0.4921, 0.16], ["O", "2a", 0, 0.4659, 0], ["O", "4c", 0.0916, 0.264, 0.3479], ["O", "4c", 0.0915, 0.7239, 0.2782], ["O", "4c", 0.1709, 0.0257, 0.6934], ["O", "4c", 0.2478, 0.2547, 0.0349]], "relaxed_in": "r²SCAN+U (U = 1 eV on Pu)", "before_relaxation": {"source": "a calculated one from the Alexandria database", "space_group": "P-3m1", "cell": {"a": 6.11, "c": 7.518}, "sites": [["K", "1a", 0, 0, 0], ["K", "2d", "1/3", "2/3", 0.3396], ["Bi", "1b", 0, 0, 0.5], ["Pu", "2d", "1/3", "2/3", 0.8395], ["O", "3e", 0.5, 0, 0], ["O", "6i", 0.1769, 0.8231, 0.6834]]}}, "notes_on_the_results": {"notes": ["The crystal's relaxation began in space group P-3m1 with 15 atoms in the primitive cell, and didn't keep that symmetry.", "Through its 6 O, Bi shares corners with 6 Pu. Through its 6 O, Pu shares corners with 3 Bi and 3 Pu (Pu–O–Pu 171°). That count leaves out K.", "Occupations of the f shells' natural orbitals, out of 1 for each spin, with U = 1 eV on Pu: Pu, majority 0.99, 0.98, 0.59, 0.43, 0.26, 0.20, 0.19 and minority 0.40, 0.25, 0.19, 0.15, 0.14, 0.08, 0.00. These 5f orbitals are found without spin–orbit coupling, which would mix them, so the real states are combinations of them.", "The electrons with a U may settle in several states, and this is the lowest that a search found in this cell. The orbitals with a U have less symmetry than the starting structure, and the atoms were free to follow. An order of f orbitals can distort a crystal far more here than it really does.", "The band gap is indirect, from a point near k = (0.6, 0.14, −0.05) to a point near k = (0.92, 0.31, 0.43). The least direct gap lies at a point near k = (0.9, 0.13, −0.36). Here k is in the reciprocal axes of the conventional cell."]}, "run_times": {"relaxation_and_ground_state": ["The learned potential PET-OMat, first guess at the structure, which DFT may not use (15 atoms): 14 s on 4 vCPUs (Intel Xeon).", "r²SCAN+U single point, 16 runs (15 atoms): from 29 s (36 k-points, light settings) to 2.4 min (36 k-points, spin-polarised, light settings) on 4 vCPUs (Intel Xeon), summing to 24 min.", "r²SCAN+U single point, 11 runs (spin-polarised): from 23 s (15 atoms, 36 k-points) to 4.0 min (15 atoms, 144 k-points) on 16 vCPUs, summing to 13 min.", "r²SCAN+U search for the lowest filling of the orbitals, 3 runs (15 atoms, spin-polarised, light settings): from 48 s (16 k-points) to 5.3 min (18 k-points) on 4 vCPUs (Intel Xeon), summing to 6.9 min.", "r²SCAN+U relaxation, 2 runs (15 atoms, spin-polarised): 2.7 min (36 k-points, 9 steps) and 11 min (100 k-points, 25 steps) on 16 vCPUs (Intel Xeon).", "r²SCAN+U single point with band energies, 4 runs (15 atoms, spin-polarised): from 45 s (36 k-points, bands at 25 k-points) to 3.3 min (144 k-points, bands at 161 k-points) on 16 vCPUs (Intel Xeon), summing to 8.9 min.", "r²SCAN+U+SOC single point with band energies, 2 runs (15 atoms, 36 k-points): 3.9 min (bands at 25 k-points) and 11 min (with a search for the band edges over many further k-points) on 16 vCPUs (Intel Xeon).", "Together these used 16 vCPU-hours."]}}